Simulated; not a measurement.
{"formula": "Sr2AuN", "space_group": "Cmcm", "property": "Seebeck coefficient against doping and temperature", "of": {"carriers": "holes"}, "method": {"name": "Boltzmann equation at a constant relaxation time, on r²SCAN's bands with spin–orbit coupling", "program": "The DFT code and BoltzTraP2 26.3.1", "known_error": "In our tests on six undoped semimetals at 300 K, it had the wrong sign in four, and missed the measured coefficients by 9 to 177 μV/K. In later tests with the DFT code on ScAs and WSi₂, whose bands overlap by over 1 eV, it had the right signs, and missed their small coefficients by up to 7 μV/K. In our tests on 18 doped crystals with gaps under 1 eV in r²SCAN, it missed 76 measured coefficients by 24 μV/K in the median, and nine in ten by under 100. Our checks add no k-points between the lines that a note describes, so a value can occasionally be off by several times what they show, above all where many bands cross near an edge, as in a supercell."}, "notes": ["The undoped values hang on the gap, and the coefficient above all on the assumption that electrons and holes have the same relaxation time.", "Each mass is that of one parabolic band with as many holes and the same conductivity or Seebeck coefficient. Those are of the holes alone, and count the undoped crystal's own among them.", "The values without an axis are for grains of all orientations side by side.", "While one sign of carrier conducts, the coefficient depends on how the relaxation time changes with energy, and not on its length. The second set of values has scattering in proportion to the density of states, which in doped crystals missed measurements by more, nearly always falling short, and sometimes had the wrong sign.", "Doping only moves the Fermi level in the static crystal's bands, which is crude at 10²¹ per cm³. Phonon drag and polarons are left out, and whether the crystal can be so doped or so heated isn't calculated."], "caution": "Some of these results are doubtful; see the notes after them.", "structure": {"cell": {"a": 3.751, "b": 19.083, "c": 5.252}, "sites": [["Sr", "4c", 0, 0.1003, 0.25], ["Sr", "4c", 0, 0.2854, 0.25], ["Au", "4c", 0, 0.4602, 0.25], ["N", "4c", 0, 0.6921, 0.25]], "relaxed_in": "r²SCAN", "starting_structure": "a measured one from the Crystallography Open Database"}, "values": {"net_doping_per_cm3": [1e+18, 1e+19, 1e+20, 1e+21], "seebeck_coefficient_microvolt_per_K": {"300 K": [-36, -8, 122, 18], "600 K": [-43, -38, 7, 56], "900 K": [-48, -46, -30, 60]}, "seebeck_coefficient_with_scattering_by_density_of_states_microvolt_per_K": {"300 K": [-43, -36, 28, -15], "600 K": [-64, -62, -41, -9], "900 K": [-88, -88, -82, -37]}, "seebeck_coefficient_by_axis_microvolt_per_K": {"a": {"300 K": [-74, -47, 97, 0], "600 K": [-103, -99, -61, 17], "900 K": [-110, -109, -102, -19]}, "b": {"300 K": [-61, -43, 85, 25], "600 K": [-17, -14, 19, 59], "900 K": [-18, -17, -1, 71]}, "c": {"300 K": [13, 43, 146, 27], "600 K": [37, 42, 79, 77], "900 K": [44, 45, 63, 105]}}, "conductivity_over_relaxation_time_1e18_per_ohm_m_s": {"300 K": [5.5, 5.4, 8.7, 34], "600 K": [15, 15, 15, 30], "900 K": [23, 23, 22, 27]}, "conductivity_over_relaxation_time_by_axis_1e18_per_ohm_m_s": {"a": {"300 K": [8.6, 8.3, 12, 35], "600 K": [25, 25, 22, 30], "900 K": [40, 40, 37, 29]}, "b": {"300 K": [0.9, 0.86, 1.0, 4.4], "600 K": [1.8, 1.8, 1.7, 3.6], "900 K": [2.4, 2.4, 2.4, 3.2]}, "c": {"300 K": [6.9, 7.0, 13, 62], "600 K": [18, 18, 20, 55], "900 K": [26, 26, 27, 50]}}, "undoped_seebeck_coefficient_microvolt_per_K": {"300 K": -39, "600 K": -43, "900 K": -48}, "undoped_seebeck_coefficient_with_scattering_by_density_of_states_microvolt_per_K": {"300 K": -43, "600 K": -64, "900 K": -89}, "undoped_seebeck_coefficient_by_axis_microvolt_per_K": {"a": {"300 K": -76, "600 K": -103, "900 K": -110}, "b": {"300 K": -63, "600 K": -17, "900 K": -18}, "c": {"300 K": 10, "600 K": 37, "900 K": 43}}, "undoped_conductivity_over_relaxation_time_1e18_per_ohm_m_s": {"300 K": 5.5, "600 K": 15, "900 K": 23}, "undoped_conductivity_over_relaxation_time_by_axis_1e18_per_ohm_m_s": {"a": {"300 K": 8.6, "600 K": 25, "900 K": 40}, "b": {"300 K": 0.9, "600 K": 1.8, "900 K": 2.4}, "c": {"300 K": 6.9, "600 K": 18, "900 K": 26}}, "undoped_carriers_of_each_sign_per_cm3": {"300 K": 2.7e+19, "600 K": 1.1e+20, "900 K": 2.3e+20}, "fermi_level_below_the_valence_band_top_eV": {"300 K": [-0.01, -0.01, 0.03, 0.18], "600 K": [-0.02, -0.02, 0.01, 0.15], "900 K": [-0.04, -0.03, -0.02, 0.11]}, "conductivity_mass_in_electron_masses": {"300 K": [0.34, 0.35, 0.37, 0.83], "600 K": [0.55, 0.55, 0.57, 0.97], "900 K": [0.85, 0.85, 0.88, 1.2]}, "seebeck_mass_in_electron_masses": {"300 K": [1.6, 1.6, 1.6, 0.59], "600 K": [1.4, 1.4, 1.4, 1.1], "900 K": [1.4, 1.4, 1.4, 1.4]}, "highest_power_factor_over_relaxation_time_1e10_W_per_m_K2_s": {"300 K": 16, "600 K": 11, "900 K": 9.8}, "doping_at_that_power_factor_per_cm3": {"300 K": 2e+20, "600 K": 6e+20, "900 K": 1e+21}, "seebeck_coefficient_at_that_power_factor_microvolt_per_K": {"300 K": 112, "600 K": 69, "900 K": 60}, "gap_of_these_bands_eV": 0.0}, "ground_state": {"method": "r²SCAN", "program": "dft", "energy_above_hull_meV_per_atom": 3, "magnetic_order": "none"}, "notes_on_the_results": {"notes": ["The undoped crystal's own electrons and holes change the coefficient by 10 μV/K or more up to 10²⁰ per cm³ at 300 K, up to 10²⁰ at 600 K and up to 10²¹ at 900 K, and the second set's often at heavier doping and lower temperature too. Those values, of which some even have their sign reversed, hang on the gap, and on giving electrons and holes the same relaxation time. r²SCAN can close a real gap.", "The bands have next to no gap or overlap, against an overlap of 0.11 eV without spin–orbit coupling. A narrow gap or an overlap can change much with the method, and these results with it.", "Within 0.3 eV of their top, the valence bands have maxima at a point near k = (0.42, 1, 0.15) (4 valleys), at a point near k = (0.45, 0.01, 0.15) (4 valleys, 0.03 eV lower) and at a point near k = (0.44, 1, 0) (2 valleys, 0.24 eV lower). Here k is in the reciprocal axes of the conventional cell. Valleys with a barrier of under 15 meV between them count as one. Where two bands cross, the interpolation can make the crossing look like a valley.", "The sums count the calculated bands' states within 1.2 eV of the band edges, with BoltzTraP2's limit on the Fermi function's argument (fd._FD_XMAX) set to 60. For the second set, our script finds the mean squared velocity at each energy in bins of 0.005 meV, on up to eight randomly shifted k-meshes.", "BoltzTraP2 interpolated the bands from 1,843 k-points that symmetry leaves distinct, and misses further points near the edges by about 1 meV. The crystal's lattice planes lie up to 9.5 Å apart, so each k-point near a band edge was put on a line of 16 across the zone, at right angles to those planes. As a check, the sums were repeated with lines of half as many, and with a Fourier series that is smoother from one line to the next, and on a coarser mesh of the interpolated bands, each time with other random shifts. That changes the given tables of Seebeck coefficients and conductivities by 1% or less, with a coefficient's size taken as at least 86 μV/K and at most 500.", "If the real crystal has a gap, even HSE06 may leave it too narrow or closed, since the structure was relaxed without one, which can move the bonds that set it.", "The highest power factor is sought among the dopings of 10¹⁷ to 10²¹ per cm³ that give the coefficient the carriers' own sign, and leave the Fermi level within 0.5 eV of the gap. At 900 K it is still rising at one of those limits. At 600 and 900 K its coefficient is under 100 μV/K in size, so the carriers' own conduction of heat would leave a poor thermoelectric.", "The remaining notes are on the crystal's structure and ground state.", "The ground state's bands, in r²SCAN, touch or overlap only slightly, and that functional can close a real gap."]}, "run_times": {"this_property": ["r²SCAN+SOC single point with band energies, 4 runs (8 atoms, 120 k-points): from 22 s (bands at 51 k-points) to 45 s (bands at 270 k-points) on 16 vCPUs (AMD EPYC), summing to 2.5 min.", "r²SCAN+SOC single point with band energies, 5 runs (8 atoms, 120 k-points): from 78 s to 4.7 min (both of those: bands at 233 k-points) on 4 vCPUs (Intel Xeon), summing to 18 min.", "BoltzTraP2, band interpolation and Boltzmann transport, 4 runs (8 atoms, 8 bands): from 33 s to 1.7 min (both of those: 1,843 irreducible k-points) on 4 vCPUs (AMD EPYC), summing to 4.1 min.", "BoltzTraP2, band interpolation and search for valleys (8 atoms, 8 bands, 682 irreducible k-points): 23 s on 4 vCPUs (AMD EPYC).", "Together these used 2.1 vCPU-hours."]}}